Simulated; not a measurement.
{"formula": "PrC6N9", "space_group": "Cmcm", "property": "band gap under pressure", "method": {"name": "r²SCAN, from cells of slightly less and more volume with the shape and atoms relaxed, at 0 K", "program": "our DFT code", "known_error": "In our tests of r²SCAN on nine mostly stiff crystals without moments, the gap's dE/d ln V was on average 1.0 eV from the measured one and its dE/dP 7 meV per GPa, though a soft crystal's error per GPa can be many times that; none of those tests used our PAW files with 4f in the core."}, "notes": ["With 4f held in the core, the band edges are those of the other electrons, and the real crystal may have a 4f level between them.", "The remaining notes are on the crystal's structure and ground state.", "Pr is calculated as trivalent, with its 4f electrons held in the core, so their moment and levels are left out. Its PAW file is pslibrary's, regenerated with an added f projector that was set by agreement with VASP.", "The gap in r²SCAN is usually too narrow, but the 4f levels that are left out, above all Pr's and Tb's, can really lie inside a wide gap, and make the real one narrower still."], "caution": "Some of these results are doubtful; see the notes after them.", "values": {"gap_slope_with_pressure_meV_per_GPa": null, "gap_slope_with_log_volume_eV": null, "least_direct_gap_slope_with_log_volume_eV": -0.54, "hydrostatic_bulk_modulus_GPa": 22.3}, "structure": {"cell": {"a": 7.902, "b": 11.626, "c": 10.304}, "sites": [["Pr", "4c", 0, 0.2138, 0.25], ["C", "8g", 0.1417, 0.9146, 0.25], ["C", "16h", 0.1427, 0.3554, 0.5493], ["N", "4c", 0, 0.9714, 0.25], ["N", "8f", 0, 0.3416, 0.0113], ["N", "8g", 0.2271, 0.3691, 0.25], ["N", "16h", 0.2234, 0.1357, 0.0956]], "relaxed_in": "r²SCAN", "starting_structure": "a calculated one from the Materials Project"}, "ground_state": {"method": "r²SCAN", "program": "our DFT code", "energy_above_hull_meV_per_atom": 277, "band_gap_eV": 4.01, "magnetic_order_without_4f_moments": "none"}, "notes_on_the_results": {"notes": ["With 2% less and more volume (steps of 0.02 in ln V), and the shape and atoms relaxed, the pressure changes by +0.49 and −0.41 GPa, which is a bulk modulus of 22.3 GPa. Each 1% of volume changes a by −0.12%, b by 0.52% and c by 0.60%.", "The r²SCAN gap changes by −4 meV when squeezed and by −7 meV when stretched. Those make no single slope, as the top of the valence bands moves to another k-point when squeezed. The squeezed side alone gives a dE/d ln V of 0.18 eV and the stretched side −0.36, and neither counts as a result.", "The least direct gap changes by +12 meV when squeezed and by −10 meV when stretched, so its dE/d ln V is −0.54 eV and its dE/dP is 24.4 meV per GPa.", "A slope of under 1 eV in the volume is within the method's error, so even its sign is unsure."]}, "run_times": {"this_property": ["Our DFT code, r²SCAN relaxation in a fixed cell, 6 runs (32 atoms, 96 k-points): from 9 s to 28 s (both of those: 3 steps) on 16 vCPUs, summing to 93 s.", "Our DFT code, r²SCAN single point with band energies, 3 runs (32 atoms, 24 k-points): from 5 s (bands at 29 k-points) to 9 s (bands at 24 k-points) on 16 vCPUs, summing to 21 s.", "Together these used 30 vCPU-minutes."]}}